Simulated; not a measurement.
{"formula": "AgZnPS4", "space_group": "Pna2_1", "property": "relaxed structure and formation energy", "method": {"name": "r²SCAN", "program": "dft", "known_error": "On compounds other than oxides and halides in our tests, it missed measured formation enthalpies by 0.06 eV per atom and volumes by 1.6% on average. Its competing phases and elements may have used any of our builds. Put on one zero, their energies agreed within 0.13 meV per atom in nine of ten, but about one magnetic run in fifty ended in another state."}, "notes": ["A learned potential took the relaxation's first steps, and DFT finished it. No distortion of lower symmetry was looked for, except any that an order of spins or orbitals brings, so the crystal may be unstable against one.", "The hull is built from a list of measured and predicted phases of these elements, in the same method. Most of those were relaxed by a learned potential and then loosely by DFT, which in a few left the potential's cell as it was.", "In our tests the cohesive energies of 22 transition metals missed by 0.4 eV per atom on average, and a compound carries its elements' errors in proportion.", "A label such as S1 counts that element's sites, in the structure's order.", "r²SCAN puts Cu's and Ag's filled d levels too high, so such a compound's gap is typically 0.6 to 1.1 eV too narrow, and can close."], "values": {"formation_energy_eV_per_atom": -0.472, "energy_above_hull_meV_per_atom": 0, "cohesive_energy_eV_per_atom": 3.26, "band_gap_eV": 2.64, "gap_is_direct": false, "least_direct_gap_eV": 2.71, "density_g_per_cm3": 3.77, "volume_Å3_per_atom": 20.93, "magnetic_order": "none", "dimensions_of_bonding": 3, "is_polar": true, "nearest_neighbours_Å": {"P–S": 2.05, "Zn–S": 2.32, "Ag–S": 2.53}, "neighbours": {"Ag": "4 S at 2.53 to 2.62 Å [AgS₄ tetrahedron, angles 103 to 114°]", "Zn": "4 S (1 at 2.32, 1 at 2.33 and 2 at 2.36 Å) [ZnS₄ tetrahedron, angles 100 to 119°]", "P": "4 S (1 at 2.05, 2 at 2.06 and 1 at 2.07 Å)", "S1, S2, S3 and S4": "1 P at 2.05 to 2.07 Å, 1 Zn at 2.32 to 2.36 Å and 1 Ag at 2.53 to 2.62 Å"}, "shortest_distances_of_other_pairs_Å": {"Ag–Zn": 3.69}, "lowest_mixture_of_other_formulas": [{"formula": "Zn3P2S8", "space_group": "P-4n2", "share_of_atoms": 0.619, "formation_energy_eV_per_atom": -0.582, "structure_is_from": "the Materials Project"}, {"formula": "Ag3PS4", "space_group": "Pmn2_1", "share_of_atoms": 0.381, "formation_energy_eV_per_atom": -0.266, "structure_is_from": "the Materials Project"}], "energy_above_that_mixture_meV_per_atom": -11}, "measured": ["Measured at an unlisted temperature: a = 12.502 Å, b = 7.599 Å and c = 6.070 Å (Acta Crystallographica C 41, 645, 1985; COD 2018856). The relaxed volume is 1.6% larger. In the measured cell, the relaxed fractional coordinates put every atom within 0.07 Å of its measured place.", "The measured optical gap is 2.76 eV, at an unstated temperature, taken here to be of the form with space group Pna2_1 (quoted by Zhou et al., Inorganic Chemistry Frontiers, 2022).", "Measured: density 3.829 g/cm³ (orthorhombic, calculated from X-ray cell).", "Measured: volume 20.59 Å³/atom (diffraction)."], "structure": {"cell": {"a": 12.589, "b": 7.609, "c": 6.117}, "sites": [["Ag", "4a", 0.0731, 0.2195, 0], ["Zn", "4a", 0.1589, 0.4846, 0.4966], ["P", "4a", 0.0952, 0.7314, 0.9945], ["S", "4a", 0.0624, 0.2326, 0.4133], ["S", "4a", 0.113, 0.7482, 0.3295], ["S", "4a", 0.168, 0.9465, 0.8549], ["S", "4a", 0.1696, 0.5099, 0.881]], "relaxed_in": "r²SCAN", "before_relaxation": {"source": "a measured one from the Crystallography Open Database", "space_group": "Pna2_1", "cell": {"a": 12.502, "b": 7.599, "c": 6.07}, "sites": [["Ag", "4a", 0.0726, 0.2171, 0], ["Zn", "4a", 0.1594, 0.4884, 0.497], ["P", "4a", 0.0953, 0.7333, 0.9948], ["S", "4a", 0.0634, 0.2324, 0.4168], ["S", "4a", 0.1157, 0.7562, 0.3301], ["S", "4a", 0.1674, 0.9458, 0.8469], ["S", "4a", 0.1702, 0.5119, 0.8851]]}}, "notes_on_the_results": {"notes": ["Through its 4 S, Ag shares corners with 4 Zn and 4 P. Through its 4 S, Zn shares corners with 4 Ag and 4 P. Through its 4 S, P shares corners with 4 Ag and 4 Zn.", "The formation energy is relative to fcc Ag, hcp Zn, black P (measured enthalpies usually start from red P or else from white P, which lies higher) and orthorhombic S₈.", "Another structure of this formula, one from OQMD in space group I-4, lies 2 meV per atom above the crystal, which counts as a tie, and its volume is about 6% larger.", "The relaxed crystal is itself among the listed phases, one from the Materials Project, and the Materials Project or the COD lists a sample in its space group.", "No moments survive from a start with parallel spins.", "The band gap is indirect, from Γ to a point near k = (0, 0, 0.24). At their nearest, the two edges' k-points lie 0.25 Å⁻¹ apart. The least direct gap lies at a point near k = (0, 0, 0.14). Here k is in the reciprocal axes of the conventional cell."]}, "run_times": {"relaxation_and_ground_state": ["r²SCAN single point (28 atoms, 18 k-points, spin-polarised): 33 s on 4 vCPUs (AMD EPYC).", "r²SCAN single point (28 atoms, 90 k-points): 18 s on 16 vCPUs (AMD EPYC).", "r²SCAN relaxation (28 atoms, 18 k-points, 5 steps): 15 s on 16 vCPUs (AMD EPYC).", "r²SCAN single point with band energies, 2 runs (28 atoms, 18 k-points): 11 s (bands at 13 k-points) and 27 s (bands at 59 k-points) on 16 vCPUs (AMD EPYC).", "r²SCAN single point with band energies (28 atoms, 18 k-points, bands at 8 k-points): 29 s on 4 vCPUs (AMD EPYC).", "Together these used 23 vCPU-minutes."]}}